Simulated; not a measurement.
{"formula": "Rh2MnGe", "space_group": "I4/mmm", "property": "relaxed structure and ground state", "method": {"name": "revPBE+D3", "program": "dft", "in_general": "The crystal is relaxed with density functional theory in a plane-wave PAW code, using revPBE+D3, with spin. That is revPBE, a GGA functional, with the D3(BJ) correction for dispersion forces. DFT starts from a learned potential's guess (PET-MAD or PET-OMat) where that lies near the starting structure, and from the starting structure too where the guess goes far. A few collinear magnetic orders are tried wherever a moment survives, and the relaxation keeps the starting symmetry unless such an order lowers it. All this is at 0 K, for perfectly ordered crystals, without zero-point energy, spin–orbit coupling or a Hubbard U."}, "structure": {"cell": {"a": 3.993, "c": 6.693}, "sites": [["Rh", "4d", 0, 0.5, 0.25], ["Mn", "2a", 0, 0, 0], ["Ge", "2b", 0, 0, 0.5]], "relaxed_in": "revPBE+D3", "starting_structure": "a calculated one from the Materials Project", "before_relaxation": {"space_group": "Fm-3m", "cell": {"a": 6.041}, "sites": [["Rh", "8c", 0.25, 0.25, 0.25], ["Mn", "4a", 0, 0, 0], ["Ge", "4b", 0.5, 0.5, 0.5]]}}, "values": {"volume_Å3_per_atom": 13.34, "density_g_per_cm3": 10.37, "formation_energy_eV_per_atom": -0.505, "band_gap_eV": 0.0, "magnetic_order": "antiferromagnetic", "net_spin_moment_μB_per_formula_unit": 0.0, "largest_atomic_spin_moment_μB": 3.49}, "notes_on_the_results": {"notes": ["Relaxed Rh₂MnGe: space group I4/mmm, 4 atoms in the primitive cell, 13.34 Å³ per atom, 10.37 g/cm³", "The crystal began in space group Fm-3m with 4 atoms in the primitive cell, and lost some of that symmetry.", "Neighbours: Rh has 4 Mn at 2.61 Å, 4 Ge at 2.61 Å and 4 Rh at 2.82 Å [cuboctahedron]. Mn has 8 Rh at 2.61 Å and 4 Ge at 2.82 Å [cuboctahedron]. Ge has 8 Rh at 2.61 Å and 4 Mn at 2.82 Å [cuboctahedron]. The shortest Mn–Mn distance is 3.99 Å and Ge–Ge 3.99 Å.", "Formation energy: −0.505 eV per atom, from fcc Rh (space group Fm-3m), antiferromagnetic γ-Mn (space group I4/mmm, not its usual form) and Ge (space group Fd-3m).", "Magnetism: antiferromagnetic, with no net moment. Spins are parallel out to 3.99 Å, and opposed in all of the Mn–Mn pairs at 4.38 Å and in none at 5.65 Å. The spins form alternating (001) layers, 3.3 Å apart. In the usual cubic axes of the undistorted crystal, they are (100) layers. The moments within atomic spheres, whose radii are about 0.4 of each atom's shortest bond and so grow with it, are Mn ±3.49, Ge ±0.05 μB.", "This is the lowest state found from six collinear starts. On the structure relaxed from parallel spins, rougher runs with fewer k-points give the states these energies in meV per Mn, by the share of Mn–Mn pairs that are opposed: parallel, 0; 1/4 at 4.23 Å and half at 5.99 Å, +42; 2/3 at 4.23 Å and 1/3 at 5.99 Å, +63; this order (2/3 at 4.23 Å and none at 5.99 Å), +73. With each relaxed and with the full k-points, this state lies 75 meV per Mn below parallel spins. The list leaves out further states, from +83 up.", "This order ends lower than in the list, after a relaxation that strains the crystal by up to 11.1%.", "A start with parallel spins that is relaxed from this order's structure ends 54 meV per Mn above it. So the larger difference holds a change of structure, and isn't counted as a coupling of the spins.", "Band gap (revPBE+D3): none, so it is a metal. Its electrons could fill whole bands, but these overlap the next by at least 1.02 eV. The density of states at the Fermi level, averaged over about 0.1 eV, is 0.25 per eV per atom."]}, "run_times": {"this_calculation": ["revPBE+D3 single point, 12 runs (spin-polarised): from 5 s (4 atoms, 6×6×6 k-mesh) to 28 s (16 atoms, 216 k-points, light settings) on 4 vCPUs (Intel Xeon), summing to 3.1 min.", "revPBE+D3 relaxation, 5 runs (spin-polarised): from 14 s (4 atoms, 9×9×9 k-mesh, 5 steps) to 36 s (8 atoms, 384 k-points, 5 steps) on 4 vCPUs (Intel Xeon), summing to 2.3 min.", "revPBE+D3 relaxation, 2 runs (8 atoms, 810 k-points, spin-polarised, 5 steps): 8 to 14 s each on 16 vCPUs (AMD EPYC).", "revPBE+D3 single point (4 atoms, 9×9×9 k-mesh, spin-polarised, light settings): 6 s on 4 vCPUs (Intel Xeon).", "revPBE+D3 single point with band energies (8 atoms, 810 k-points, bands at 205 k-points, spin-polarised): 10 s on 16 vCPUs (AMD EPYC).", "s-dftd3, D3 dispersion energies at several volumes (8 atoms): 1 s on 4 vCPUs (Intel Xeon).", "Together these used 31 vCPU-minutes."]}}